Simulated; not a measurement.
{"material": "amorphous SiO₂/largely crystalline HfO₂ with an oxide layer of 50% Nd and 50% W", "family": "dipole layers between amorphous silica and largely crystalline hafnia", "design": {"dopant": "W", "codopant": "Nd", "share": 50}, "added_cations_1e14_per_cm2": {"Nd": 3.63, "W": 3.63}, "method": "Learned potentials made this structure. NEP89 quenched the two films, and PET-MAD relaxed them, and then, with every mass set to 25 u, melted the middle of the stack at 5000 K, held it at 3200 K for 4.5 ps, cooled it to 1400 K in 9 ps and then to 100 K, and relaxed it. r²SCAN in our DFT code at 500 eV (PAW, Γ point, dipole correction) then relaxed it for up to 12 steps, towards 0.12 eV/Å. Atoms tagged 0 stayed where the potentials put them, and those tagged 2 moved as one body. The undoped stacks' and crystalline oxides' values were calculated beforehand in our DFT code, with the same PAW files. A threshold shift is the vacuum step of a blank, which is the same stack with a layer of HfO₂, less this stack's. The learned potential is poor for open 4f shells, so it melted La in place of Nd, and only the DFT relaxation tells the two apart. There Nd is trivalent, with its 4f electrons held in the core, so their levels are left out of the gap.", "check_against_measurements": "This method missed its check: for six elements, differences between mean shifts were 0.32 V off, where 0.25 was allowed and predicting no change gives 0.44. That supports a large change's direction, and not its size. The other quantities are unchecked. No measured shift was compared for Nd. No measured shift was compared for W.", "limits": "There is no silicon channel, gate metal or fixed charge, and the layer was put at the interface by hand. The potentials have no explicit long-range electrostatics. PET-MAD's energies favour large dipoles more than r²SCAN's do, so it probably exaggerates differences between layers. The slab's free faces can set its gap. The melt's height is fixed by an assumed volume for each oxide, which the added thickness mostly repeats.", "note": "This is one small glass. Its step scatters from glass to glass by 0.6 to 1.2 V, depending on the layer, so only the mean of many is a prediction. A state's shares are as our DFT code divides it among the atoms, and another division would give other shares.", "caution": "Some of these results are doubtful; see the notes after them.", "zero_of_the_shifts": "The blank only adds HfO₂ to HfO₂, which should shift nothing, yet its vacuum step lies 0.26 ± 0.05 V from that of the stack with no layer, for an unknown cause. So the zero of these shifts is unsure by about that much, and those from the blank were mostly more negative than the measured ones.", "threshold_shift_of_all_cells_V": {"mean": -0.322, "standard_error": 0.081, "cells": 128, "mean_from_the_stack_with_no_layer": -0.058}, "r2SCAN": {"vacuum_step_hafnia_less_silica_eV": -1.585, "slab_gap_eV": 3.255, "highest_filled_state_shares": {"Si": 0.0, "O": 0.95, "Hf": 0.04, "Nd": 0.0, "W": 0.0}, "lowest_empty_state_shares": {"Si": 0.0, "O": 0.37, "Hf": 0.05, "Nd": 0.02, "W": 0.55}, "threshold_shift_V": -0.256, "largest_force_left_eV_per_angstrom": 0.072, "dopants": {"Nd": {"effective_coordination_number": 6.19, "oxygen_bond_angstrom": 2.407, "share_of_its_oxygens_on_Si": 0.27, "share_of_its_oxygens_on_Hf": 0.36}, "W": {"effective_coordination_number": 4.3, "oxygen_bond_angstrom": 1.821, "share_of_its_oxygens_on_Si": 0.16, "share_of_its_oxygens_on_Hf": 0.37}}, "Si_O_Si_bridges": 44, "oxygens_on_one_Si": 8, "O_O_bonds": 0}, "structure_from_the_learned_potentials": {"cell_angstrom": [10.5, 10.5, 30.0], "elements": "Si O O O O Si Si O O O Si O Si O O Si Si O Si Si O O O O O O O Si O O Si O O O O O O O Si O Si Si O O Si O Si O O O O Si O O O O Si O O O Si O O Si O O Si O O Si Si Si O O O O Hf O O Hf Hf O O O O O Hf O O O O O Hf O O O Hf O O O O O O Hf O O Hf Hf Hf O O O O O Hf O O Hf Hf Hf O O Hf O O Hf O O O O Hf Hf O O Hf O Hf O Hf Hf O Hf Hf O Nd O O Nd O O Nd O O O O W W O O W O Nd O O O O O O W O", "tags": "11111010010010001101010101001101001111001001101010010010000111100101101111211121121112111212112221221111212212122111111222222121212211222212222211111111111111111111111111", "positions_angstrom": [[7.375, 0.198, 15.158], [7.778, 7.596, 12.903], [3.036, 8.238, 10.651], [9.038, 9.916, 12.532], [7.328, 0.981, 13.661], [1.683, 9.349, 5.849], [9.147, 6.816, 9.577], [3.358, 4.165, 8.445], [4.925, 0.256, 5.607], [8.105, 7.87, 10.301], [9.61, 0.079, 6.034], [5.833, 0.377, 8.074], [3.647, 1.72, 11.421], [0.012, 7.313, 8.726], [5.95, 8.423, 5.278], [5.747, 9.278, 8.344], [8.089, 2.615, 9.938], [2.331, 2.218, 12.315], [7.364, 8.308, 6.122], [7.71, 0.313, 12.185], [2.105, 6.207, 7.693], [0.747, 4.302, 12.198], [8.967, 1.576, 5.856], [8.544, 8.218, 18.919], [4.511, 8.769, 7.398], [4.085, 6.272, 9.488], [7.072, 8.589, 7.705], [4.584, 9.181, 5.804], [6.64, 9.641, 11.786], [3.438, 0.11, 11.444], [1.116, 0.447, 8.155], [4.966, 2.272, 12.088], [8.209, 4.13, 6.546], [3.106, 8.949, 5.126], [8.649, 4.177, 12.724], [1.74, 6.74, 12.71], [6.923, 3.661, 10.253], [5.396, 8.761, 9.78], [8.014, 2.541, 6.778], [8.266, 6.064, 8.446], [7.029, 8.072, 11.531], [0.682, 6.831, 7.321], [0.907, 7.991, 6.243], [10.214, 7.928, 13.792], [4.466, 7.558, 10.355], [1.533, 2.036, 8.14], [8.818, 8.67, 13.571], [8.243, 2.182, 8.35], [1.71, 5.505, 10.272], [2.145, 10.183, 7.161], [6.48, 2.259, 6.37], [2.26, 9.653, 10.906], [10.131, 0.107, 7.591], [10.202, 5.732, 6.665], [7.92, 1.311, 10.953], [7.892, 6.78, 5.952], [8.597, 5.654, 6.896], [3.987, 2.076, 7.18], [8.492, 9.428, 5.714], [9.586, 5.856, 10.809], [2.017, 5.373, 11.879], [1.267, 9.29, 12.135], [9.548, 3.255, 10.378], [5.31, 1.259, 6.811], [0.48, 10.253, 5.155], [3.497, 2.081, 9.85], [3.064, 2.584, 8.378], [1.426, 10.292, 9.65], [5.642, 7.109, 11.47], [2.675, 5.5, 9.012], [1.225, 8.152, 13.281], [9.694, 4.396, 11.52], [0.419, 0.07, 16.697], [10.437, 1.887, 13.866], [1.97, 9.272, 23.06], [2.722, 6.752, 16.452], [3.556, 9.399, 19.299], [5.368, 8.347, 19.161], [8.968, 9.272, 23.058], [10.306, 7.325, 18.36], [1.846, 1.519, 20.559], [3.72, 8.946, 24.873], [5.421, 5.606, 19.249], [8.887, 5.718, 19.345], [8.372, 1.216, 16.024], [1.965, 1.299, 22.858], [1.974, 6.662, 20.724], [0.384, 5.268, 21.192], [1.849, 3.318, 19.19], [5.469, 4.02, 23.058], [6.94, 4.35, 17.264], [8.97, 4.024, 23.062], [5.32, 6.925, 20.744], [5.373, 0.329, 19.041], [3.718, 1.253, 24.813], [0.218, 6.505, 24.823], [3.72, 10.384, 23.342], [0.153, 1.353, 19.054], [7.219, 6.504, 24.818], [1.97, 4.023, 23.057], [0.143, 7.613, 20.394], [7.226, 0.372, 21.056], [3.695, 0.044, 21.158], [5.249, 1.414, 20.781], [0.222, 3.694, 24.872], [2.61, 5.728, 19.117], [5.468, 7.799, 24.448], [0.218, 10.386, 23.343], [8.696, 7.022, 20.869], [7.218, 3.694, 24.874], [8.641, 3.103, 19.69], [0.218, 8.947, 24.872], [8.966, 1.3, 22.862], [3.782, 5.419, 21.289], [3.846, 4.156, 19.59], [7.176, 5.533, 21.197], [3.495, 7.974, 20.812], [7.159, 4.492, 19.298], [9.227, 1.299, 20.676], [8.968, 7.8, 24.449], [8.97, 6.551, 22.864], [3.72, 6.503, 24.82], [5.468, 2.548, 24.448], [5.466, 1.299, 22.862], [0.218, 1.253, 24.815], [10.474, 4.091, 19.643], [7.217, 8.945, 24.873], [4.076, 4.925, 15.392], [5.466, 6.547, 22.865], [0.196, 2.669, 21.144], [8.969, 2.548, 24.448], [1.968, 7.801, 24.452], [0.226, 7.95, 16.515], [0.243, 0.087, 21.228], [0.219, 5.138, 23.349], [5.47, 9.27, 23.056], [3.72, 5.137, 23.347], [7.22, 1.252, 24.819], [7.036, 9.503, 19.418], [7.219, 5.136, 23.347], [1.968, 6.551, 22.868], [1.969, 2.548, 24.444], [7.22, 10.386, 23.345], [3.719, 3.694, 24.872], [5.822, 4.342, 12.107], [0.304, 5.431, 17.944], [2.444, 2.241, 15.161], [2.041, 4.432, 16.801], [5.845, 3.11, 19.924], [1.752, 8.301, 18.512], [8.794, 3.453, 14.914], [4.25, 3.537, 17.606], [3.449, 9.388, 17.046], [2.051, 8.67, 14.611], [6.036, 10.453, 15.961], [1.414, 2.797, 13.818], [9.787, 1.129, 17.448], [2.686, 0.656, 18.895], [0.783, 4.271, 14.726], [2.043, 8.322, 16.479], [7.059, 8.172, 21.038], [4.255, 1.105, 16.862], [8.42, 0.43, 18.669], [6.682, 4.717, 14.616], [3.458, 4.814, 12.191], [8.185, 9.288, 14.929], [10.154, 2.845, 16.954], [3.585, 2.608, 20.92], [5.566, 4.165, 15.95], [5.544, 2.493, 15.43]]}, "structure_after_r2SCAN": {"cell_angstrom": [10.5, 10.5, 30.0], "elements": "Si O O O O Si Si O O O Si O Si O O Si Si O Si Si O O O O O O O Si O O Si O O O O O O O Si O Si Si O O Si O Si O O O O Si O O O O Si O O O Si O O Si O O Si O O Si Si Si O O O O Hf O O Hf Hf O O O O O Hf O O O O O Hf O O O Hf O O O O O O Hf O O Hf Hf Hf O O O O O Hf O O Hf Hf Hf O O Hf O O Hf O O O O Hf Hf O O Hf O Hf O Hf Hf O Hf Hf O Nd O O Nd O O Nd O O O O W W O O W O Nd O O O O O O W O", "tags": "11111010010010001101010101001101001111001001101010010010000111100101101111211121121112111212112221221111212212122111111222222121212211222212222211111111111111111111111111", "positions_angstrom": [[7.245, 0.172, 15.036], [7.718, 7.599, 12.875], [3.035, 8.224, 10.626], [8.977, 9.917, 12.448], [7.202, 0.946, 13.555], [1.683, 9.349, 5.849], [9.149, 6.816, 9.569], [3.358, 4.165, 8.445], [4.925, 0.256, 5.607], [8.1, 7.865, 10.283], [9.61, 0.079, 6.034], [5.833, 0.377, 8.074], [3.62, 1.699, 11.418], [0.012, 7.313, 8.726], [5.95, 8.423, 5.278], [5.747, 9.278, 8.344], [8.062, 2.629, 9.916], [2.301, 2.18, 12.325], [7.364, 8.308, 6.122], [7.639, 0.299, 12.099], [2.105, 6.207, 7.693], [0.73, 4.254, 12.151], [8.967, 1.576, 5.856], [8.365, 7.949, 18.617], [4.511, 8.769, 7.398], [4.084, 6.257, 9.472], [7.072, 8.589, 7.705], [4.584, 9.181, 5.804], [6.586, 9.615, 11.714], [3.409, 0.087, 11.45], [1.116, 0.447, 8.155], [4.951, 2.255, 12.049], [8.209, 4.13, 6.546], [3.106, 8.949, 5.126], [8.628, 4.2, 12.694], [1.688, 6.683, 12.656], [6.913, 3.692, 10.199], [5.395, 8.727, 9.764], [8.014, 2.541, 6.778], [8.266, 6.064, 8.446], [6.998, 8.052, 11.486], [0.682, 6.831, 7.321], [0.907, 7.991, 6.243], [10.146, 7.896, 13.678], [4.459, 7.537, 10.34], [1.533, 2.036, 8.14], [8.772, 8.683, 13.499], [8.243, 2.182, 8.35], [1.67, 5.488, 10.232], [2.145, 10.183, 7.161], [6.48, 2.259, 6.37], [2.249, 9.634, 10.87], [10.131, 0.107, 7.591], [10.202, 5.732, 6.665], [7.859, 1.308, 10.887], [7.892, 6.78, 5.952], [8.597, 5.654, 6.896], [3.987, 2.076, 7.18], [8.492, 9.428, 5.714], [9.586, 5.858, 10.801], [1.99, 5.329, 11.827], [1.192, 9.241, 12.027], [9.527, 3.245, 10.365], [5.31, 1.259, 6.811], [0.48, 10.253, 5.155], [3.469, 2.062, 9.849], [3.064, 2.584, 8.378], [1.423, 10.284, 9.629], [5.63, 7.065, 11.441], [2.675, 5.5, 9.012], [1.152, 8.104, 13.161], [9.67, 4.392, 11.495], [0.221, 0.038, 16.337], [10.267, 1.853, 13.748], [1.832, 8.992, 22.733], [2.538, 6.526, 16.151], [3.439, 9.14, 19.036], [5.233, 8.083, 18.868], [8.831, 8.992, 22.732], [10.144, 7.131, 18.084], [1.71, 1.274, 20.266], [3.582, 8.665, 24.546], [5.325, 5.336, 18.933], [8.718, 5.448, 18.976], [8.175, 1.272, 15.874], [1.828, 1.019, 22.532], [1.839, 6.388, 20.351], [0.26, 4.993, 20.84], [1.749, 3.087, 18.894], [5.331, 3.74, 22.732], [6.846, 3.992, 16.921], [8.832, 3.743, 22.735], [5.186, 6.658, 20.423], [5.217, 0.084, 18.733], [3.581, 0.972, 24.486], [0.08, 6.225, 24.496], [3.583, 10.104, 23.015], [0.047, 1.135, 18.785], [7.082, 6.223, 24.491], [1.833, 3.743, 22.73], [-0.018, 7.343, 20.099], [7.08, 0.093, 20.748], [3.569, -0.226, 20.855], [5.121, 1.149, 20.474], [0.084, 3.414, 24.545], [2.594, 5.472, 18.766], [5.331, 7.519, 24.122], [0.08, 10.106, 23.016], [8.531, 6.724, 20.545], [7.08, 3.414, 24.547], [8.493, 2.814, 19.389], [0.081, 8.667, 24.545], [8.829, 1.02, 22.535], [3.646, 5.146, 20.971], [3.754, 3.877, 19.328], [7.05, 5.241, 20.881], [3.364, 7.69, 20.529], [7.037, 4.205, 18.949], [9.091, 1.037, 20.386], [8.831, 7.52, 24.122], [8.833, 6.271, 22.538], [3.583, 6.223, 24.494], [5.331, 2.268, 24.121], [5.329, 1.018, 22.535], [0.081, 0.973, 24.488], [10.331, 3.806, 19.29], [7.08, 8.665, 24.546], [3.925, 4.731, 15.183], [5.329, 6.266, 22.538], [0.056, 2.42, 20.844], [8.832, 2.268, 24.121], [1.83, 7.52, 24.125], [0.113, 7.871, 16.296], [0.11, -0.18, 20.905], [0.082, 4.858, 23.022], [5.332, 8.99, 22.729], [3.582, 4.857, 23.02], [7.082, 0.972, 24.492], [6.891, 9.25, 19.098], [7.082, 4.855, 23.02], [1.83, 6.271, 22.541], [1.832, 2.268, 24.117], [7.083, 10.106, 23.018], [3.581, 3.414, 24.545], [5.757, 4.326, 12.005], [0.251, 5.287, 17.741], [2.224, 2.12, 15.15], [1.987, 4.257, 16.646], [5.718, 2.846, 19.64], [1.661, 8.036, 18.303], [8.691, 3.445, 14.838], [4.153, 3.248, 17.336], [3.386, 9.139, 16.83], [1.998, 8.631, 14.465], [5.938, 10.327, 15.85], [1.27, 2.731, 13.761], [9.628, 1.034, 17.208], [2.552, 0.41, 18.606], [0.64, 4.201, 14.667], [1.941, 8.121, 16.276], [6.921, 7.902, 20.729], [4.063, 0.863, 16.64], [8.313, 0.176, 18.388], [6.508, 4.368, 14.357], [3.445, 4.802, 12.097], [8.155, 9.313, 14.857], [10.017, 2.802, 16.864], [3.46, 2.333, 20.643], [5.349, 3.837, 15.688], [5.147, 2.217, 15.079]]}, "notes_on_the_results": {"known_limit": "Where our DFT code holds a lanthanide's 4f shell in the core, it uses pslibrary's PAW files with an added f projector. That projector was set by agreement with VASP, so a repeat in VASP isn't wholly independent. "}, "run_times": ["melt and quench of 2 cells with the learned potential PET-MAD, 64 runs (170 atoms): 2,180 to 5,684 s each on 4 vCPUs (AMD EPYC, Intel Xeon).", "r²SCAN relaxation in our DFT code, 128 runs (170 atoms): 143 to 1,262 s each on 16 vCPUs (AMD EPYC, Intel Xeon).", "HSE06 single point in our DFT code, 4 runs (170 atoms): 430 to 771 s each on 16 vCPUs (AMD EPYC, Intel Xeon)."]}